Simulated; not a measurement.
{"formula": "ZnTa2(P2O7)3", "space_group": "P2_1/c", "property": "electric field gradients and quadrupole couplings", "method": {"name": "r²SCAN", "program": "dft", "known_error": "In our tests on 74 crystals, 83 quadrupole couplings of various elements lay typically 10% from the measured ones, and within 25% four times in five, though small ones can be far off."}, "notes": ["The gradients are for atoms at rest. Vzz is the tensor's principal value of largest size. A coupling is the size of eQVzz/h, for the isotope's tabulated quadrupole moment Q (Stone, IAEA, INDC(NDS)-0833, 2021). A site's number counts its element's sites in the structure's order.", "Spin–orbit coupling is left out, which can move the gradients at and beside Ta. In our tests it moved some heavy elements' by next to nothing, and Bi's in Bi₂Se₃ by over half.", "The remaining notes are on the crystal's structure and ground state.", "In a wide-gap oxide of Ti, V, Nb, Ta, Mo or W, the gap in r²SCAN is typically 0 to 15% below the measured edge of absorption, by our tests.", "With spin–orbit coupling a gap in r²SCAN is usually too narrow, so it needn't be nearer the real one than the gap without."], "caution": "The crystal's structure or ground state is in some doubt; see the notes after the results.", "structure": {"cell": {"a": 6.539, "b": 7.908, "c": 16.585, "beta": 112.21}, "sites": [["Zn", "2a", 0, 0, 0], ["Ta", "4e", 0.2946, 0.0231, 0.3332], ["P", "4e", 0.1809, 0.6031, 0.3383], ["P", "4e", 0.206, 0.1168, 0.5194], ["P", "4e", 0.446, 0.6077, 0.6646], ["O", "2c", 0, 0, 0.5], ["O", "4e", -0.0074, 0.0775, 0.2553], ["O", "4e", 0.1392, 0.4996, 0.404], ["O", "4e", 0.1697, 0.2155, 0.05], ["O", "4e", 0.2035, 0.7049, 0.8558], ["O", "4e", 0.2421, 0.1146, 0.4327], ["O", "4e", 0.2729, 0.6354, 0.5779], ["O", "4e", 0.3576, 0.576, 0.737], ["O", "4e", 0.3874, 0.245, 0.3059], ["O", "4e", 0.399, 0.022, 0.5878], ["O", "4e", 0.4092, 0.5573, 0.3297]], "relaxed_in": "r²SCAN", "starting_structure": "a guess, made by putting other elements into another crystal's structure, and relaxing or resizing it with learned potentials"}, "values": {"sites": {"Zn": {"Vzz_1e21_V_per_m2": 2.43, "asymmetry": 0.53, "Vzz_axis": "towards a neighbouring O", "isotope": "67Zn", "quadrupole_coupling_size_MHz": 7.17, "highest_NQR_line_MHz": 2.05}, "Ta": {"Vzz_1e21_V_per_m2": -5.19, "asymmetry": 0.77, "isotope": "181Ta", "quadrupole_coupling_size_MHz": 398, "highest_NQR_line_MHz": 79.8}, "P1": {"Vzz_1e21_V_per_m2": -5.52, "asymmetry": 0.62}, "P2": {"Vzz_1e21_V_per_m2": -5.85, "asymmetry": 0.7}, "P3": {"Vzz_1e21_V_per_m2": -5.44, "asymmetry": 0.66}, "O1": {"Vzz_1e21_V_per_m2": 16.0, "asymmetry": 0.06, "isotope": "17O", "quadrupole_coupling_size_MHz": 9.91, "highest_NQR_line_MHz": 2.97}, "O2": {"Vzz_1e21_V_per_m2": 9.79, "asymmetry": 0.08, "isotope": "17O", "quadrupole_coupling_size_MHz": 6.06, "highest_NQR_line_MHz": 1.82}, "O3": {"Vzz_1e21_V_per_m2": 8.8, "asymmetry": 0.19, "isotope": "17O", "quadrupole_coupling_size_MHz": 5.45, "highest_NQR_line_MHz": 1.62}, "O4": {"Vzz_1e21_V_per_m2": 8.98, "asymmetry": 0.15, "isotope": "17O", "quadrupole_coupling_size_MHz": 5.56, "highest_NQR_line_MHz": 1.66}, "O5": {"Vzz_1e21_V_per_m2": 10.2, "asymmetry": 0.04, "isotope": "17O", "quadrupole_coupling_size_MHz": 6.29, "highest_NQR_line_MHz": 1.89}, "O6": {"Vzz_1e21_V_per_m2": 10.0, "asymmetry": 0.05, "isotope": "17O", "quadrupole_coupling_size_MHz": 6.21, "highest_NQR_line_MHz": 1.86}, "O7": {"Vzz_1e21_V_per_m2": 8.61, "asymmetry": 0.15, "isotope": "17O", "quadrupole_coupling_size_MHz": 5.33, "highest_NQR_line_MHz": 1.59}, "O8": {"Vzz_1e21_V_per_m2": 10.2, "asymmetry": 0.04, "isotope": "17O", "quadrupole_coupling_size_MHz": 6.31, "highest_NQR_line_MHz": 1.89}, "O9": {"Vzz_1e21_V_per_m2": 9.83, "asymmetry": 0.05, "isotope": "17O", "quadrupole_coupling_size_MHz": 6.08, "highest_NQR_line_MHz": 1.82}, "O10": {"Vzz_1e21_V_per_m2": 10.3, "asymmetry": 0.15, "isotope": "17O", "quadrupole_coupling_size_MHz": 6.37, "highest_NQR_line_MHz": 1.9}, "O11": {"Vzz_1e21_V_per_m2": 14.2, "asymmetry": 0.33, "isotope": "17O", "quadrupole_coupling_size_MHz": 8.81, "highest_NQR_line_MHz": 2.59}}}, "ground_state": {"method": "r²SCAN", "program": "dft", "energy_above_hull_meV_per_atom": 0, "magnetic_order": "none"}, "notes_on_the_results": {"notes": ["The remaining notes are on the crystal's structure and ground state.", "The ground state's band edges weren't searched for again with spin–orbit coupling, so its gap with that may be too wide."]}, "run_times": {"this_property": ["r²SCAN single point with electric field gradients (60 atoms, 48 k-points): 27 s on 16 vCPUs (AMD EPYC)."]}}